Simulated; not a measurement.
{"formula": "Li2IBr·2H2O", "space_group": "Pmm2", "property": "relaxed structure and formation energy", "method": {"name": "r²SCAN+rVV10", "program": "dft", "known_error": "On layered crystals in our tests, it missed measured formation enthalpies by 0.08 eV per atom and volumes by 1.9% on average. Its competing phases and elements may have used any of our builds. Put on one zero, their energies agreed within 0.13 meV per atom in nine of ten, but about one magnetic run in fifty ended in another state."}, "notes": ["A learned potential took the relaxation's first steps, and DFT finished it. No distortion of lower symmetry was looked for, except any that an order of spins or orbitals brings, so the crystal may be unstable against one.", "The values with spin–orbit coupling rest on a further run, with no atom moved. All the others leave it out.", "The hull is built from a list of measured and predicted phases of these elements, in the same method. Most of those were relaxed by a learned potential and then loosely by DFT, which in a few left the potential's cell as it was.", "The formation energy leaves out zero-point energy, which matters with so much hydrogen.", "A label such as O1 counts that element's sites, in the structure's order.", "Our list of phases has no other structure of this formula, so none was compared.", "The gap in r²SCAN+rVV10 is typically 20 to 30% too narrow, by our tests.", "With spin–orbit coupling a gap in r²SCAN+rVV10 is usually too narrow, so it needn't be nearer the real one than the gap without."], "structure": {"cell": {"a": 4.172, "b": 6.121, "c": 5.425}, "sites": [["Li", "2g", 0, 0.2585, 0], ["O", "1a", 0, 0, 0.2309], ["O", "1b", 0, 0.5, 0.7418], ["H", "2e", 0.1828, 0, 0.3443], ["H", "2f", 0.1831, 0.5, 0.6299], ["I", "1c", 0.5, 0, 0.735], ["Br", "1d", 0.5, 0.5, 0.2342]], "relaxed_in": "r²SCAN+rVV10", "before_relaxation": {"source": "a calculated one from the Open Quantum Materials Database", "space_group": "Pmm2", "cell": {"a": 4.147, "b": 6.084, "c": 5.349}, "sites": [["Li", "2g", 0, 0.2578, 0], ["O", "1a", 0, 0, 0.244], ["O", "1b", 0, 0.5, 0.7313], ["H", "2e", 0.1862, 0, 0.3615], ["H", "2f", 0.1862, 0.5, 0.6152], ["I", "1c", 0.5, 0, 0.7446], ["Br", "1d", 0.5, 0.5, 0.2373]]}}, "values": {"formation_energy_eV_per_atom": -1.295, "energy_above_hull_meV_per_atom": 9, "cohesive_energy_eV_per_atom": 3.42, "band_gap_eV": 4.45, "gap_is_direct": true, "least_direct_gap_eV": 4.45, "density_g_per_cm3": 3.08, "volume_Å3_per_atom": 13.85, "magnetic_order": "none", "formation_energy_with_spin_orbit_eV_per_atom": -1.291, "band_gap_with_spin_orbit_eV": 4.25, "least_direct_gap_with_spin_orbit_eV": 4.25, "dimensions_of_bonding": 2, "is_polar": true, "nearest_neighbours_Å": {"O–H": 0.98, "Li–O": 2.02, "H–I": 2.5, "H–Br": 2.52}, "neighbours": {"Li": "2 O at 2.02 and 2.04 Å (175° apart), 2 Br at 2.86 Å, 1 Li at 2.96 Å and 2 I at 2.99 Å [LiO₂Br₂I₂ octahedron, angles 83 to 97°]", "O1 and O2": "2 H at 0.98 Å (102 to 103° apart) and 2 Li at 2.02 to 2.04 Å (Li–O–Li 93 to 103°)", "H1": "1 O at 0.98 Å, facing 1 I at 2.50 Å (O–H···I 161°)", "H2": "1 O at 0.98 Å, facing 1 Br at 2.52 Å (O–H···Br 160°)", "I": "2 H at 2.50 Å (bonded to other atoms) and 4 Li at 2.99 Å", "Br": "2 H at 2.52 Å (bonded to other atoms) and 4 Li at 2.86 Å"}, "lowest_mixture_of_other_formulas": [{"formula": "LiBr·H2O", "space_group": "Cmcm", "share_of_atoms": 0.5, "formation_energy_eV_per_atom": -1.374, "structure_is_from": "the Materials Project"}, {"formula": "LiI·H2O", "space_group": "Pmma", "share_of_atoms": 0.5, "formation_energy_eV_per_atom": -1.234, "structure_is_from": "the Materials Project"}], "energy_above_that_mixture_meV_per_atom": 9}, "notes_on_the_results": {"notes": ["Through its 2 O, 2 I and 2 Br, Li shares faces with 2 Li, edges with 2 Li, and corners with 4 Li (Li–Br/I–Li 122 to 127°).", "The strongest bonds, judged by their lengths, form layers, and the shortest contact between those is H–I at 2.50 Å. Between atoms other than H it is O–I at 3.44 Å.", "The formation energy is relative to bcc Li, O₂ molecules, H₂ molecules, solid I₂ and solid Br₂.", "No moments survive from a start with parallel spins.", "The band gap is direct, at Γ."]}, "run_times": {"relaxation_and_ground_state": ["The learned potential PET-MAD, first guess at the structure, which DFT may not use (10 atoms): 14 s on 4 vCPUs (AMD EPYC).", "r²SCAN+rVV10 single point, 2 runs (10 atoms): 6 s (48 k-points) and 19 s (72 k-points, spin-polarised) on 4 vCPUs (Intel Xeon).", "r²SCAN+rVV10 relaxation (10 atoms, 72 k-points, 7 steps): 24 s on 4 vCPUs (Intel Xeon).", "r²SCAN+rVV10 relaxation (10 atoms, 280 k-points, 2 steps): 7 s on 16 vCPUs (Intel Xeon).", "r²SCAN+rVV10 single point with band energies (10 atoms, 72 k-points, bands at 111 k-points): 7 s on 16 vCPUs (Intel Xeon).", "r²SCAN+rVV10 single point with band energies (10 atoms, 72 k-points, bands at 11 k-points): 7 s on 4 vCPUs (Intel Xeon).", "r²SCAN+rVV10+SOC single point with band energies, 2 runs (10 atoms, 48 k-points): 8 s (bands at 12 k-points) and 12 s (with a search for the band edges over many further k-points) on 16 vCPUs (Intel Xeon).", "Together these used 14 vCPU-minutes."]}}